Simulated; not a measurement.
{"formula": "CsKGeSeS2", "space_group": "C2/m", "property": "spin–orbit splittings at the band edges", "method": {"name": "r²SCAN with spin–orbit coupling", "program": "dft", "known_error": "In our tests on 11 semiconductors with no atom heavier than tellurium, r²SCAN's split-off energies were typically 5% under the measured ones (in Carrier and Wei, arXiv:cond-mat/0403409), while its gaps are usually too narrow, and its spin splittings have had only one test against measurement (Sakano et al., arXiv:1205.3005)."}, "notes": ["The bands, and so the gap, were made self-consistent with spin–orbit coupling, with no atom moved.", "The crystal has an inversion, which with time reversal keeps every level twofold, so no band's spins are split.", "Coordinates of k are in the reciprocal axes of the conventional cell.", "The remaining notes are on the crystal's structure and ground state.", "The gap in r²SCAN+rVV10 is typically 20 to 30% too narrow, by our tests."], "values": {"r²SCAN_gap_without_the_coupling_eV": 2.29, "r²SCAN_gap_with_the_coupling_eV": 2.27, "valence_top_at": "zone-boundary point k = (1, 0, 0)", "conduction_bottom_at": "zone-boundary point k = (1, 0, −0.5)", "valence_spin_splitting_meV": 0, "valence_spin_splitting_coefficient_α_eV_Å": 0, "conduction_spin_splitting_meV": 0, "conduction_spin_splitting_coefficient_α_eV_Å": 0}, "structure": {"cell": {"a": 13.661, "b": 6.949, "c": 9.987, "beta": 127.52}, "sites": [["Cs", "4i", 0.2087, 0, 0.8327], ["K", "4i", 0.422, 0, 0.6365], ["Ge", "4i", 0.1235, 0, 0.1882], ["Se", "4i", 0.1185, 0, 0.4133], ["S", "4g", 0, 0.2412, 0], ["S", "4i", 0.3042, 0, 0.2472]], "relaxed_in": "r²SCAN+rVV10", "starting_structure": "a calculated one from the Open Quantum Materials Database"}, "ground_state": {"method": "r²SCAN+rVV10", "program": "dft", "energy_above_hull_meV_per_atom": 0, "magnetic_order": "none"}, "notes_on_the_results": {"notes": ["Without the coupling, neither edge is a threefold level that lies clear of the other bands, so no split-off energy is given."]}, "run_times": {"this_property": ["r²SCAN single point, 2 runs (12 atoms): 13 s (36 k-points) and 37 s (108 k-points) on 4 vCPUs (Intel Xeon).", "r²SCAN single point with band energies (12 atoms, 36 k-points, bands at 62 k-points): 13 s on 16 vCPUs (Intel Xeon).", "r²SCAN single point with band energies (12 atoms, 36 k-points, bands at 10 k-points): 9 s on 4 vCPUs (AMD EPYC).", "r²SCAN+SOC single point with band energies (12 atoms, 36 k-points, with a search for the band edges over many further k-points): 23 s on 16 vCPUs (Intel Xeon).", "Together these used 14 vCPU-minutes."]}}